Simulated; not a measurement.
{"formula": "PdPt14Ge", "space_group": "Cmmm", "property": "plasma frequency and Fermi velocity", "method": {"name": "r²SCAN", "program": "The DFT code and BoltzTraP2 26.3.1", "known_error": "In our tests on 28 metals, its plasma frequencies missed the measured ones by 13% in the median and were mostly too high, most of all in the magnets Fe and FeSn, at 1.7 and 2.6 times the measured."}, "notes": ["BoltzTraP2 interpolated the bands from 7515 irreducible k-points. The sums over the Fermi surface are at 300 K, without spin–orbit coupling. The plasma frequency is Drude's, unscreened. All electrons are taken to have one mean free path λ, which isn't calculated. Correlations that make electrons heavier are left out."], "structure": {"cell": {"a": 5.435, "b": 9.522, "c": 9.531}, "sites": [["Pd", "2a", 0, 0, 0], ["Pt", "2c", 0.5, 0, 0.5], ["Pt", "2d", 0, 0, 0.5], ["Pt", "4e", 0.25, 0.25, 0], ["Pt", "4f", 0.25, 0.25, 0.5], ["Pt", "8n", 0, 0.2476, 0.2499], ["Pt", "8o", 0.2535, 0, 0.2449], ["Ge", "2b", 0.5, 0, 0]], "relaxed_in": "r²SCAN", "starting_structure": "a calculated one from the Alexandria database"}, "values": {"plasma_frequency_eV": 6.68, "rms_fermi_velocity_1e5_m_per_s": 5.13, "resistivity_times_mean_free_path_1e-16_ohm_m2": 6.11, "lowest_plasma_frequency_eV": 5.95, "highest_plasma_frequency_eV": 7.02, "resistivity_times_mean_free_path_along_best_axis_1e-16_ohm_m2": 5.52, "resistivity_times_mean_free_path_along_worst_axis_1e-16_ohm_m2": 7.54}, "ground_state": {"method": "r²SCAN", "program": "dft", "energy_above_hull_meV_per_atom": 31, "magnetic_order": "none"}, "notes_on_the_results": {"notes": ["The plasma frequency is 7.02 eV along b, 7.02 along a and 5.95 along c, with a root mean square of 6.68. On their own k-mesh, these sums have 1.00 states per eV and atom at the Fermi level.", "The resistivity times λ is 5.52 × 10⁻¹⁶ Ω m² along a, 5.65 along b and 7.54 along c, with a harmonic mean of 6.11."]}, "run_times": {"this_property": ["r²SCAN single point with band energies, 28 runs (16 atoms, 180 k-points): from 24 s (bands at 65 k-points) to 89 s (bands at 320 k-points) on 16 vCPUs (Intel Xeon), summing to 28 min.", "BoltzTraP2, band interpolation and Boltzmann transport, 5 runs (16 atoms, 19 bands): from 9 s (65 irreducible k-points) to 66 s (2,778 irreducible k-points) on 4 vCPUs (AMD EPYC), summing to 1.9 min.", "BoltzTraP2, band interpolation and Boltzmann transport (16 atoms, 19 bands, 7,515 irreducible k-points): 3.5 min on 32 vCPUs (AMD EPYC).", "Together these used 9.4 vCPU-hours."]}}